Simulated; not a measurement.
{"formula": "Ba2NiPdSb2", "space_group": "P-6m2", "property": "band gap", "method": {"name": "HSE06, without phonons or spin–orbit coupling", "program": "dft", "known_error": "In our tests HSE06 closed several narrow gaps, of up to 0.3 eV, and an optical one of 0.75 eV. A zero can also be false where the real crystal has a lower symmetry."}, "notes": ["The run keeps the crystal's symmetry, so it could miss a gap that needs orbitals or charges to order."], "caution": "The crystal's structure or ground state is in some doubt; see the notes after the results.", "structure": {"cell": {"a": 4.504, "c": 9.837}, "sites": [["Ba", "2g", 0, 0, 0.2502], ["Ni", "1c", "1/3", "2/3", 0], ["Pd", "1f", "2/3", "1/3", 0.5], ["Sb", "1d", "1/3", "2/3", 0.5], ["Sb", "1e", "2/3", "1/3", 0]], "relaxed_in": "r²SCAN+rVV10", "starting_structure": "a calculated one from the Open Quantum Materials Database"}, "values": {"band_gap_eV": 0.0, "sizes_of_the_largest_moments_within_atomic_spheres_μB": {"Ni": 0.44}}, "ground_state": {"method": "r²SCAN+rVV10", "program": "dft", "energy_above_hull_meV_per_atom": 81, "band_gap_eV": 0.0, "band_gap_with_spin_orbit_eV": 0.0, "magnetic_order": "ferromagnetic", "kind_of_order_is_decided_in_this_method": false}, "notes_on_the_results": {"notes": ["Neither spin has a gap at the Fermi level in HSE06.", "The remaining notes are on the crystal's structure and ground state.", "The magnetic order is undecided, since the lowest states are too close to rank with confidence. DFT often gives a metal weak moments that the real one lacks, so this one's may not be real."]}, "run_times": {"this_property": ["HSE06 single point with band energies (6 atoms, 108 k-points, bands at 9 k-points, spin-polarised): 8.1 min on 16 vCPUs (AMD EPYC).", "HSE06 single point (6 atoms, 108 k-points, spin-polarised): 56 s on 16 vCPUs (AMD EPYC).", "Together these used 2.4 vCPU-hours."]}}